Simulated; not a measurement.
{"formula": "ScHfIr4Si2", "space_group": "Amm2", "property": "plasma frequency and Fermi velocity", "method": {"name": "r²SCAN", "program": "The DFT code and BoltzTraP2 26.3.1", "known_error": "In our tests on 28 metals, its plasma frequencies missed the measured ones by 13% in the median and were mostly too high, most of all in the magnets Fe and FeSn, at 1.7 and 2.6 times the measured."}, "notes": ["BoltzTraP2 interpolated the bands from 770 irreducible k-points. The sums over the Fermi surface are at 300 K, without spin–orbit coupling. The plasma frequency is Drude's, unscreened. All electrons are taken to have one mean free path λ, which isn't calculated. Correlations that make electrons heavier are left out."], "values": {"plasma_frequency_eV": 3.41, "rms_fermi_velocity_1e5_m_per_s": 3.63, "resistivity_times_mean_free_path_1e-16_ohm_m2": 16.6, "lowest_plasma_frequency_eV": 2.56, "highest_plasma_frequency_eV": 4.33, "resistivity_times_mean_free_path_along_best_axis_1e-16_ohm_m2": 11.7, "resistivity_times_mean_free_path_along_worst_axis_1e-16_ohm_m2": 24.2}, "structure": {"cell": {"a": 6.907, "b": 3.675, "c": 9.637}, "sites": [["Sc", "2a", 0, 0, 0], ["Hf", "2b", 0.5, 0, 0.1133], ["Ir", "4c", 0.2046, 0, 0.6942], ["Ir", "4c", 0.2975, 0, 0.4177], ["Si", "2a", 0, 0, 0.2828], ["Si", "2b", 0.5, 0, 0.8324]], "relaxed_in": "r²SCAN", "starting_structure": "a calculated one from the Open Quantum Materials Database"}, "ground_state": {"method": "r²SCAN", "program": "dft", "energy_above_hull_meV_per_atom": 85, "magnetic_order": "none"}, "notes_on_the_results": {"notes": ["The plasma frequency is 4.33 eV along b, 3.11 along a and 2.56 along c, with a root mean square of 3.41. On their own k-mesh, these sums have 0.52 states per eV and atom at the Fermi level.", "The resistivity times λ is 11.7 × 10⁻¹⁶ Ω m² along b, 18.7 along a and 24.2 along c, with a harmonic mean of 16.6."]}, "run_times": {"this_property": ["r²SCAN single point with band energies (8 atoms, 384 k-points, bands at 120 k-points): 26 s on 4 vCPUs (AMD EPYC).", "r²SCAN single point with band energies, 4 runs (8 atoms, 384 k-points): from 16 s (bands at 283 k-points) to 22 s (bands at 320 k-points) on 16 vCPUs (AMD EPYC), summing to 80 s.", "BoltzTraP2, band interpolation and Boltzmann transport, 3 runs (8 atoms, 6 bands): from 3 s (120 irreducible k-points) to 5 s (770 irreducible k-points) on 4 vCPUs (AMD EPYC), summing to 11 s.", "Together these used 24 vCPU-minutes."]}}